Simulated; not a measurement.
{"formula": "Sr4Zn3Sb8", "space_group": "I-42m", "property": "Bader charges", "method": {"name": "r²SCAN+rVV10, with Bader's analysis of the density", "program": "our DFT code", "known_error": "In our tests on over 100 crystals, our DFT code's and VASP's mean charges of an element differed by 0.01 e in the median, and by about 0.3 e at most, in perchlorates, where our DFT code's match a calculation with all the electrons."}, "notes": ["Sites are numbered by element in the order of the structure's list, and are given only where an element's atoms differ by 0.05 e or more.", "A Bader charge is not an oxidation state: in a salt it's usually smaller, and in an alloy it also counts how the atoms share the space.", "Our own script averages the atoms' charges, and gives any maximum of the density on a bond between two like atoms of a non-metal or metalloid to those atoms.", "Electrons between the atoms, as in an electride, count as an atom's unless the density has a maximum there.", "The values leave out spin–orbit coupling."], "values": {"mean_charges_e": {"Sr": 1.4, "Zn": 0.22, "Sb": -0.78}, "charges_of_unlike_sites_e": {"Sb1": -0.52, "Sb2": -0.51, "Sb3": -1.05}, "mean_basin_volumes_Å3": {"Sr": 20.1, "Zn": 16.9, "Sb": 37.5}}, "structure": {"cell": {"a": 6.158, "c": 22.743}, "sites": [["Sr", "8i", 0.2463, 0.2463, 0.127], ["Zn", "2a", 0, 0, 0], ["Zn", "4c", 0, 0.5, 0], ["Sb", "4d", 0, 0.5, 0.25], ["Sb", "4e", 0, 0, 0.2512], ["Sb", "8i", 0.2455, 0.2455, 0.4305]], "relaxed_in": "r²SCAN+rVV10", "starting_structure": "a calculated one, made by putting other elements into a structure from the Materials Project or the Crystallography Open Database and relaxing it with the learned potential PET-OMat"}, "ground_state": {"method": "r²SCAN+rVV10", "program": "our DFT code", "energy_above_hull_meV_per_atom": 43, "magnetic_order": "none"}, "run_times": {"this_property": ["Our DFT code, r²SCAN+rVV10 single point with Bader charges (15 atoms, 243 k-points): 31 s on 16 vCPUs (AMD EPYC)."]}}